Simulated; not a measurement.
{"formula": "Sr2GdIrO6", "space_group": "C2/m", "property": "relaxed structure and formation energy", "method": {"name": "r²SCAN", "program": "our DFT code", "known_error": "On oxides and halides in our tests, it missed measured formation enthalpies by 0.07 eV per atom and volumes by 1% on average. Its competing phases and elements may have used any of our builds. Put on one zero, their energies agreed within 0.13 meV per atom in nine of ten, but about one magnetic run in fifty ended in another state."}, "notes": ["A learned potential took the relaxation's first steps, and DFT finished it. No distortion of lower symmetry was looked for, except any that an order of spins or orbitals brings, so the crystal may be unstable against one.", "The values with spin–orbit coupling rest on a further run, with no atom moved and the spins started along c. All the others leave it out. In our tests on six compounds, our DFT code and VASP differed by 0.01 eV per atom on average in the coupling's effect on the formation energy.", "The hull is built from a list of measured and predicted phases of these elements, in the same method. Most of those were relaxed by a learned potential and then loosely by DFT, which in a few left the potential's cell as it was.", "In our tests the cohesive energies of 22 transition metals missed by 0.4 eV per atom on average, and a compound carries its elements' errors in proportion.", "The states at the Fermi level are averaged over about 0.1 eV.", "A label such as O1 counts that element's sites, in the structure's order.", "Without a U, r²SCAN can turn an insulating oxide or halide with moments into a metal.", "The magnetic orders were compared without spin–orbit coupling, which is strong on Ir, and can change which is lowest.", "r²SCAN can give a metal moments that are too large, or that the real one lacks, and can choose the wrong order."], "caution": "Some of these results are doubtful; see the notes after them.", "structure": {"cell": {"a": 9.979, "b": 5.809, "c": 5.892, "beta": 124.91}, "sites": [["Sr", "4i", 0.2455, 0, 0.7333], ["Gd", "2a", 0, 0, 0], ["Ir", "2d", 0, 0.5, 0.5], ["O", "4i", 0.2699, 0, 0.1878], ["O", "8j", 0.0458, 0.263, 0.3143]], "relaxed_in": "r²SCAN", "before_relaxation": {"source": "a calculated one, made by putting other elements into a structure from the Materials Project or the Crystallography Open Database and relaxing it with the learned potential PET-OMat", "space_group": "C2/m", "cell": {"a": 10.086, "b": 5.86, "c": 5.942, "beta": 124.88}, "sites": [["Sr", "4i", 0.2458, 0, 0.7332], ["Gd", "2a", 0, 0, 0], ["Ir", "2d", 0, 0.5, 0.5], ["O", "4i", 0.2687, 0, 0.1844], ["O", "8j", 0.0467, 0.2628, 0.3148]]}}, "values": {"formation_energy_eV_per_atom": -2.553, "energy_above_hull_meV_per_atom": 5, "cohesive_energy_eV_per_atom": 5.73, "band_gap_eV": 0.0, "states_at_fermi_level_per_eV_per_atom": 0.3, "unenhanced_sommerfeld_coefficient_mJ_per_K2_per_mol_of_atoms": 0.71, "density_g_per_cm3": 7.36, "volume_Å3_per_atom": 14.0, "magnetic_order": "ferrimagnetic", "kind_of_order_is_decided_in_this_method": true, "net_moment_μB_per_formula_unit": 5.0, "formation_energy_with_spin_orbit_eV_per_atom": -2.571, "band_gap_with_spin_orbit_eV": 0.0, "states_at_fermi_level_with_spin_orbit_per_eV_per_atom": null, "dimensions_of_bonding": 3, "is_polar": false, "nearest_neighbours_Å": {"Ir–O": 1.95, "Gd–O": 2.24, "Sr–O": 2.55}, "neighbours": {"Sr": "12 O (5 at 2.55 to 2.64 and 7 at 2.96 to 3.36 Å) [distorted SrO₁₂ cuboctahedron]", "Gd": "6 O (4 at 2.24 and 2 at 2.25 Å) [GdO₆ octahedron, angles 86 to 94°]", "Ir": "6 O (2 at 1.95 and 4 at 1.97 Å) [IrO₆ octahedron]", "O1": "1 Ir at 1.95 Å, 1 Gd at 2.25 Å and 3 Sr (1 at 2.55 and 2 at 2.96 Å)", "O2": "1 Ir at 1.97 Å, 1 Gd at 2.24 Å and 4 Sr (2 at 2.60 to 2.64 and 2 at 3.15 to 3.29 Å)"}, "shortest_distances_of_other_pairs_Å": {"Sr–Ir": 3.51, "Sr–Gd": 3.54}, "lowest_mixture_of_other_formulas": [{"formula": "Sr5Ir3O12", "space_group": "P-62m", "share_of_atoms": 0.5, "formation_energy_eV_per_atom": -2.079, "structure_is_by_analogy": true}, {"formula": "Gd2O3", "space_group": "Ia-3", "share_of_atoms": 0.25, "formation_energy_eV_per_atom": -3.722, "structure_is_from": "the Materials Project"}, {"formula": "Sr3IrO6", "space_group": "P1", "share_of_atoms": 0.25, "formation_energy_eV_per_atom": -2.306, "structure_is_by_analogy": true}], "energy_above_that_mixture_meV_per_atom": -7}, "notes_on_the_results": {"notes": ["Through its 12 O, Sr shares faces with 6 Sr, 4 Gd and 4 Ir, and corners with 12 Sr. Through its 6 O, Gd shares faces with 8 Sr, and corners with 6 Ir. Through its 6 O, Ir shares faces with 8 Sr, and corners with 6 Gd.", "The formation energy is relative to fcc Sr (ferromagnetic in r²SCAN, unlike the real metal; the moments lower that metal by about 8 meV per Sr atom), ferromagnetic hcp Gd, fcc Ir and O₂ molecules.", "The crystal lies 5 meV per atom above another structure of this formula, one built by analogy with a form of Sr₂TbIrO₆, in space group P2_1/c. That structure has a formation energy of −2.558 eV per atom and 14.0 Å³ per atom, and is listed with 20 atoms in its primitive cell. On its own mesh of k-points, that structure's gap is zero in r²SCAN (a full calculation may find another magnetic order, and a gap that differs by about 1 eV).", "By the formula's charges, its Ir has four 5d electrons, and in an octahedron spin–orbit coupling usually leaves such an ion with no moment (J = 0). So the real crystal may well have no moments on Ir, and no order of them. In our tests K₂OsBr₆ and Ba₂YIrO₆ kept their moments even with the coupling, though both are really non-magnetic (Warzanowski et al., doi:10.1103/PhysRevB.108.125120, 2023; and Hammerath et al., arXiv:1707.06027, 2017).", "No value is given for the states at the Fermi level with spin–orbit coupling, since the states vary too steeply with energy there for an average to describe them."]}, "run_times": {"relaxation_and_ground_state": ["Our DFT code, r²SCAN single point, 2 runs (10 atoms, spin-polarised): 10 s (4×4×4 k-mesh) and 45 s (9×9×9 k-mesh) on 4 vCPUs.", "Our DFT code, r²SCAN single point (10 atoms, 9×9×9 k-mesh, spin-polarised): 26 s on 16 vCPUs (AMD EPYC).", "Our DFT code, r²SCAN relaxation, 2 runs (spin-polarised): 25 s (10 atoms, 300 k-points, 6 steps) and 33 s (20 atoms, 150 k-points, 7 steps) on 16 vCPUs.", "Our DFT code, r²SCAN relaxation (10 atoms, 300 k-points, spin-polarised, 5 steps): 31 s on 4 vCPUs (AMD EPYC 9R45).", "Our DFT code, r²SCAN single point, 4 runs (10 atoms, 192 k-points, spin-polarised, light settings): 22 to 24 s each on 4 vCPUs (Intel Xeon), summing to 91 s.", "Our DFT code, r²SCAN single point, 7 runs (20 atoms, 96 k-points, spin-polarised, light settings): 8 to 27 s each on 16 vCPUs (Intel Xeon), summing to 2.1 min.", "Our DFT code, r²SCAN single point with band energies, 3 runs (10 atoms, 9×9×9 k-mesh, spin-polarised): from 64 s (bands at 15 k-points) to 2.1 min (bands at 453 k-points) on 4 vCPUs (Intel Xeon), summing to 4.4 min.", "Our DFT code, r²SCAN single point with density of states (10 atoms, 5×5×5 k-mesh, 10×10×10 k-mesh for the density of states, spin-polarised): 30 s on 4 vCPUs (Intel Xeon 6975P-C).", "Our DFT code, r²SCAN+SOC single point with density of states (10 atoms, 5×5×5 k-mesh, 10×10×10 k-mesh for the density of states): 2.2 min on 16 vCPUs (AMD EPYC).", "Together these used 2.1 vCPU-hours."]}}